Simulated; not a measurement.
{"step": "CHNH* → CH* + NH*", "face": "Ti₅Si₃(0001)", "about": "Part of a network of reactions for the thermal atomic layer deposition of Ti5Si3 on itself. The slab was cut from the crystal at rev-vdW-DF2's lattice (a = 7.444, c = 5.105 Å), and is 7.7 Å thick, with its lowest 53% of atoms held and Si and Ti outermost. In rev-vdW-DF2 it had the lowest surface energy of 13 endings of 3 low-index faces that aren't polar, each in its smallest cell, at chemical potentials midway between those of the film's equilibria with its two neighbouring solids. It's a magnet in rev-vdW-DF2, with up to 0.3 μB on an atom, and the learned potentials that proposed its structures take no spin. In rev-vdW-DF2's tests of this slab with Cl, CO and an adatom, a finer k-mesh than the energies' moved an energy of adsorption by up to 0.005 eV (0.2%), and more held layers by 0.08 eV (3.8%), where the percentages are of those energies' mean size. The moments lie in the slab's held underside, and the calculated crystal has none. They vary by a few μB a cell with the method and the k-mesh, at little cost in energy. r²SCAN+rVV10 would make the clean slab a stronger magnet, and 10 meV an atom lower than without spin, but that state isn't used.", "method": "Plane-wave PAW DFT in our DFT code. rev-vdW-DF2 made the structures and vibrations, from starts that learned potentials proposed, and r²SCAN+rVV10, optB88-vdW and RPBE are single points on those structures. optB88-vdW is close kin to rev-vdW-DF2, so their agreement shows little, and RPBE has no dispersion, so it binds large fragments too weakly. A star marks what is adsorbed. Each fragment is alone in its cell on a clean face, where a film that grows is crowded and rough. Energies are electronic, with no zero-point energy unless they say so. The slab is Ti54Si36, with its lowest 48 atoms held, in a cell of 1.44 nm² by 22.5 Å, with a dipole correction. Its k-mesh is 2×2 shifted for structures and 3×3 shifted for energies, which are extrapolated from a Gaussian smearing of 0.2 eV. Each energy had a search for lower electronic states. rev-vdW-DF2's also tested for a magnet, and the other methods have spin only where it found one. Wavenumbers are with the slab held still, so by the reduced mass the stretch of a bond to one of its atoms is too low, by up to about half where that atom is much the lighter. Reactants and products are each at their lowest found, and apart, from runs that aren't among those timed here. Atoms count as bonded within 1.22 times the sum of their covalent radii plus 0.1 Å, and hollows of different stacking aren't told apart.", "search": "The learned potential PET-MAD began 18 scans and 40 guesses with the bonds half made, and refined the lowest, which it also tried at 24 other places. Another learned potential climbed from 32 copies of the lowest tops. DFT tried 2 of the lowest paths, and a lower one may exist. Moves between sites and conformers are taken to be faster than the step. One calculator jumped between all these structures, which is the likely cause of any warning on its trajectory's energy.", "known_errors": ["Against 15 barriers of small molecules on Ru, Rh, Ir and NiAl, derived from measurements (three are those of functionals that match molecular beams, one of them RPBE), the mean absolute error was 0.41 eV (46% of the mean size) in rev-vdW-DF2, 0.50 (55%) in r²SCAN+rVV10, 0.35 (39%) in optB88-vdW and 0.16 (18%) in RPBE. On average rev-vdW-DF2 put the 7 from the gas 0.56 eV (77%) too low, the 5 splittings on the surface 0.29 eV (31%) too low and the 3 recombinations 0.28 eV (22%) too high. In rev-vdW-DF2, 29 differences between them of over 0.2 eV (0.87 on average) were 58% off, and 86% had the right sign. So rev-vdW-DF2 missed our pass mark (0.2 eV and 25%, with differences under 50% off and 85% right in sign). RPBE met it. Trends between faces are barely tested. No measured case had a halogen, a precursor or a large ligand, or was on Mo or a silicide.", "A random 162 steps were searched again on PET-MAD alone, about three times as hard and from another seed. In rev-vdW-DF2 its top was over 0.1 eV lower (about 14% of a typical barrier) in 24, and that much higher in 11. Only 10 of the lower ones were converged saddles that lead to the products, and those were at most 0.5 eV lower.", "As a test of the program alone, VASP made r²SCAN+rVV10 single points on the same structures for 1099 steps of smaller fragments without spin. Its barriers differed from our DFT code's by a mean 0.004 eV (0.6% of their mean size), and by at most 0.03."], "outcome": "The top is a saddle that was converged on DFT's forces, with a negative curvature along its mode. DFT relaxations from its two sides gave the structures before and after it. Those could stop at 0.05 eV/Å, so either may be a shelf and no true minimum.", "top_above_the_reactants_eV": {"rev-vdW-DF2": 1.02, "r²SCAN+rVV10": 1.04, "optB88-vdW": 0.97, "RPBE": 1.02, "range": "0.07 eV, 7% of their mean size (0.07 eV without RPBE)"}, "reaction_energy_eV": {"rev-vdW-DF2": -1.12, "r²SCAN+rVV10": -1.29, "optB88-vdW": -1.17, "RPBE": -1.08, "range": "0.21 eV, 18% of their mean size (0.17 eV without RPBE)", "signs": "agree"}, "rates": {"about": "By transition-state theory, at kT/h over the highest in free energy of the top and the two sides, with no tunnelling, diffusion or count of equivalent paths. Where two fragments meet, a constant is per site, and is to be multiplied by both coverages. The adsorbate's atoms vibrate harmonically on a rigid slab, with imaginary modes and those under 50 cm⁻¹ raised to that, which understates the entropy of what is loosely bound.", "°C": [200, 300, 400], "forward": {"rev-vdW-DF2_zero_point_change_to_the_top_eV": -0.11, "rev-vdW-DF2_prefactor_over_the_top_at_300_°C_per_s": "1.4e+13", "log10_rate_constant_per_s": {"rev-vdW-DF2": [3.3, 5.1, 6.4], "r²SCAN+rVV10": [3.1, 4.9, 6.2], "optB88-vdW": [3.9, 5.6, 6.8], "RPBE": [3.4, 5.2, 6.4], "range": [0.8, 0.7, 0.6], "range_without_RPBE": [0.8, 0.7, 0.6]}}, "backward": {"rev-vdW-DF2_zero_point_change_to_the_top_eV": 0.04, "rev-vdW-DF2_prefactor_over_the_top_at_300_°C_per_s": "4.1e+12", "log10_rate_constant_per_s": {"rev-vdW-DF2": [-10.6, -6.6, -3.7], "r²SCAN+rVV10": [-12.6, -8.2, -5.1], "optB88-vdW": [-10.6, -6.5, -3.7], "RPBE": [-10.1, -6.1, -3.4], "range": [2.5, 2.1, 1.7], "range_without_RPBE": [2.0, 1.7, 1.4]}}}, "in_rev-vdW-DF2": {"apart": {"CHNH*": "C to 1 Si and 2 Ti; N to 3 Ti", "CH*": "C to 1 Si and 3 Ti", "NH*": "N to 3 Ti"}, "along_the_path": {"before": {"eV_against_the_top_on_the_structures_mesh": -1.03, "parting_C1–N3_Å": 1.42, "bonded": "C to 1 Si and 2 Ti; N to 3 Ti"}, "top": {"eV_against_the_top_on_the_structures_mesh": 0.0, "parting_C1–N3_Å": 2.09, "bonded": "C to 1 Si and 2 Ti; N to 3 Ti"}, "after": {"eV_against_the_top_on_the_structures_mesh": -1.15, "parting_C1–N3_Å": 3.4, "bonded": "C to 2 Si and 2 Ti; N to 3 Ti"}}, "at_the_top": {"bonds_to_the_slab_Å": {"C1–Si(s)": [1.87], "C1–Ti(s)": [1.99, 2.48], "N3–Ti(s)": [1.98, 2.02, 2.33]}, "own_bonds_Å": {"C1–H2": 1.1, "N3–H4": 1.03}, "bader_charge_e": -2.01, "bader_charges_e": {"C1": -1.16, "H2": 0.06, "N3": -1.28, "H4": 0.37}, "work_function_eV": {"clean": 4.54, "with_it": 4.29}, "d_band_centre_of_the_bonded_atoms_when_clean_eV": 0.95, "moment_of_the_cell_μB": {"clean": 2.07, "with_it": 0.94}, "largest_move_of_a_slab_atom_Å": 0.26, "wavenumbers_cm-1": "305i 198 345 428 469 552 585 656 766 845 3039 3353", "structure_Å": "C1 0.00 0.00 1.23; H2 -0.04 -0.30 2.29; N3 -2.02 0.45 0.95; H4 -2.16 0.50 1.96; Ti(s) -1.67 -1.22 -0.13; Ti(s) -0.20 1.47 -0.09; Si(s) 0.87 -0.96 -0.12; Ti(s) -3.22 1.52 -0.22"}}, "doubts": ["Some of these results are doubtful; see the notes after them."], "notes_on_the_results": {"doubts": ["CHNH* has no spin in r²SCAN+rVV10, which would make the slab a stronger magnet. Its energy includes rev-vdW-DF2's change with spin less the clean slab's, of -0.01 eV.", "CHNH* had the program's warning on its electronic state: unconfirmed state.", "CH* has no spin in r²SCAN+rVV10, which would make the slab a stronger magnet. Its energy includes rev-vdW-DF2's change with spin less the clean slab's, of -0.02 eV.", "CH* had the program's warning on its electronic state: unconfirmed state.", "NH* has no spin in r²SCAN+rVV10, which would make the slab a stronger magnet. Its energy includes rev-vdW-DF2's change with spin less the clean slab's, of -0.02 eV.", "NH* had the program's warning on its electronic state: unconfirmed state.", "The top has no spin in r²SCAN+rVV10, which would make the slab a stronger magnet. Its energy includes rev-vdW-DF2's change with spin less the clean slab's, of -0.02 eV.", "The top had the program's warning on its electronic state: unconfirmed state."]}, "run_times": ["a search for a fragment's poses with the learned potential PET-MAD (94 atoms): 299 s on 16 vCPUs (Intel Xeon).", "a search for a step's saddles with the learned potential PET-MAD (94 atoms): 702 s on 16 vCPUs (AMD EPYC).", "rev-vdW-DF2 search for a saddle and its ends in our DFT code, with the learned potential PET-MAD choosing the steps (94 atoms): 2,240 s on 16 vCPUs (Intel Xeon).", "rev-vdW-DF2 relaxation of a slab in our DFT code (90 atoms): 360 s on 16 vCPUs (AMD EPYC).", "rev-vdW-DF2 single point on a slab in our DFT code, with a search for lower electronic states, 5 runs (90 to 94 atoms): 161 to 4,944 s each on 16 vCPUs (AMD EPYC, Intel Xeon).", "r²SCAN+rVV10 single point on a slab in our DFT code, with a search for lower electronic states, 2 runs (90 to 94 atoms): 187 to 387 s each on 16 vCPUs (AMD EPYC, Intel Xeon).", "optB88-vdW single point on a slab in our DFT code, with a search for lower electronic states, 2 runs (90 to 94 atoms): 1,603 to 2,237 s each on 16 vCPUs (Intel Xeon).", "RPBE single point on a slab in our DFT code, with a search for lower electronic states, 2 runs (90 to 94 atoms): 799 to 1,882 s each on 16 vCPUs (AMD EPYC, Intel Xeon).", "searches for saddles and their ends with a learned potential, and not DFT (94 atoms): 16 s on one shared H100.", "rev-vdW-DF2 force constants of an adsorbate by finite differences in our DFT code (94 atoms): 1,336 s on 16 vCPUs (AMD EPYC)."]}